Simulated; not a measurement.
{"formula": "Ba5CrN5", "space_group": "C2/m", "property": "spin–orbit splittings at the band edges", "method": {"name": "r²SCAN with spin–orbit coupling", "program": "dft", "known_error": "In our tests on 11 semiconductors with no atom heavier than tellurium, r²SCAN's split-off energies were typically 5% under the measured ones (in Carrier and Wei, arXiv:cond-mat/0403409), while its gaps are usually too narrow, and its spin splittings have had only one test against measurement (Sakano et al., arXiv:1205.3005)."}, "notes": ["The bands, and so the gap, were made self-consistent with spin–orbit coupling, with no atom moved.", "The crystal has an inversion, which with time reversal keeps every level twofold, so no band's spins are split.", "Coordinates of k are in the reciprocal axes of the conventional cell."], "caution": "The crystal's structure or ground state is in some doubt; see the notes after the results.", "values": {"r²SCAN_gap_without_the_coupling_eV": 0.23, "r²SCAN_gap_with_the_coupling_eV": 0.23, "valence_top_at": "zone-boundary point k = (0.5, 0.5, −0.5)", "conduction_bottom_at": "near k = (0, 0.75, 0)", "valence_spin_splitting_meV": 0, "valence_spin_splitting_coefficient_α_eV_Å": 0, "conduction_spin_splitting_meV": 0, "conduction_spin_splitting_coefficient_α_eV_Å": 0}, "structure": {"cell": {"a": 10.525, "b": 11.675, "c": 9.371, "beta": 111.11}, "sites": [["Ba", "4i", 0.0758, 0, 0.2017], ["Ba", "4i", 0.3364, 0, 0.0064], ["Ba", "4i", 0.3873, 0, 0.6157], ["Ba", "8j", 0.1704, 0.2648, 0.7563], ["Cr", "4g", 0, 0.2425, 0], ["N", "4i", 0.3496, 0, 0.311], ["N", "8j", 0.0588, 0.3282, 0.1621], ["N", "8j", 0.1299, 0.1535, 0.9922]], "relaxed_in": "r²SCAN+rVV10", "starting_structure": "a calculated one from the Materials Project"}, "ground_state": {"method": "r²SCAN+rVV10", "program": "dft", "energy_above_hull_meV_per_atom": 0, "magnetic_order": "none"}, "notes_on_the_results": {"notes": ["Without the coupling, neither edge is a threefold level that lies clear of the other bands, so no split-off energy is given.", "The remaining notes are on the crystal's structure and ground state.", "In r²SCAN+rVV10, a gap as narrow as this crystal's is often half the real one, or less."]}, "run_times": {"this_property": ["r²SCAN single point, 2 runs (22 atoms): 20 s (18 k-points) and 46 s (96 k-points) on 4 vCPUs (Intel Xeon 6975P-C).", "r²SCAN single point with band energies, 2 runs (22 atoms, 45 k-points): 14 s (bands at 45 k-points) and 25 s (bands at 107 k-points) on 16 vCPUs (AMD EPYC).", "r²SCAN single point with band energies (22 atoms, 45 k-points, bands at 46 k-points): 62 s on 4 vCPUs (Intel Xeon 6975P-C).", "r²SCAN+SOC single point with band energies (22 atoms, 32 k-points, with a search for the band edges): 25 min on 16 vCPUs (AMD EPYC).", "Together these used 7.0 vCPU-hours."]}}